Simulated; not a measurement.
{"formula": "SnS2", "space_group": "P-3m1", "property": "an insulator's quasiparticle gap, as photoemission measures it", "method": {"name": "G₀W₀, starting from the crystal as relaxed in r²SCAN+rVV10", "program": "dft", "settings": {"start": "PBE"}, "as_run": ["G₀W₀ from PBE, by the DFT code, on the structure that r²SCAN+rVV10 relaxed in the DFT code, with the screening's full dependence on frequency and without spin–orbit coupling or phonons."], "by_quantity": ["band gap, least direct gap: G₀W₀ from PBE"], "in_general": "One step of many-body perturbation theory corrects a starting functional's band edges for screened exchange and correlation. Excitons, phonons and spin–orbit coupling, which usually lower absorption edges, are left out. Started from r²SCAN it averaged 0.1 eV above 24 simple solids' measured gaps, and started from HSE06 0.3, scattering by 0.2. From r²SCAN, shallow filled d levels left gaps too narrow, by 1.4 eV in CuCl and 0.5 in ZnO, probably partly because our basis is incomplete. The DFT code calculates the quasiparticle levels. Our own scripts extrapolate them in plane waves and k-points, interpolate the corrections onto the crystal's denser bands, and for heavy atoms may estimate spin–orbit coupling from its effect in r²SCAN.", "caveats": ["One step of GW depends on its start. From PBE it usually leaves gaps too narrow, most with shallow filled d levels, or where it more than doubles PBE's gap."]}, "notes": ["G₀W₀ from PBE, by the DFT code, on the structure that r²SCAN+rVV10 relaxed in the DFT code, with the screening's full dependence on frequency and without spin–orbit coupling or phonons."], "caution": "Some of these results are doubtful; see the notes after them.", "structure": {"cell": {"a": 3.661, "c": 5.965}, "sites": [["Sn", "1a", 0, 0, 0], ["S", "2d", "1/3", "2/3", 0.2455]], "relaxed_in": "r²SCAN+rVV10", "starting_structure": "a measured one from the Crystallography Open Database"}, "values": {"band_gap_by_G₀W₀_from_PBE_in_eV": 2.38, "least_direct_gap_by_G₀W₀_from_PBE_in_eV": 2.78, "excess_of_the_least_direct_gap_over_the_band_gap_by_G₀W₀_from_PBE_in_eV": 0.4}, "notes_on_the_results": {"notes": ["Band gap by G₀W₀: 2.38 eV, indirect, from a point near k = (0.09, 0.09, 0) to a point near k = (0, 0.47, 0.31). The least direct gap is 2.78 eV, at a point near k = (0, 0.46, 0.24). Here k is in the reciprocal axes of the conventional cell.", "In PBE, G₀W₀'s two edge states lie 1.50 eV apart. With bare exact exchange in place of PBE's exchange and correlation they would lie 7.5 eV apart, so screening takes back 5.1 eV. The quasiparticles' weights Z are 0.74 at the top and 0.77 at the bottom.", "Convergence: 144 k-points, with the screening and the empty bands cut off at 100 eV, give an unconverged 2.27 eV. Extrapolating the mesh, from 64 and 144 points, changes that by +0.05 eV. Extrapolating the basis, by runs with harder PAW files and cutoffs of up to 400 eV on a coarser mesh, and by a remainder that is fitted to higher cutoffs in small cells, changes it by +0.06 eV. An edge lies between the mesh's points, where the correction is interpolated. The numerical error is about ±0.07 eV, mostly from the basis.", "Spin–orbit coupling changes r²SCAN's gap by under 0.02 eV."], "on_the_method": {"caveats": ["An edge lies between the mesh's points, where the correction is interpolated. The numerical error is about ±0.07 eV, mostly from the basis."], "uncertainty_of_the_calculation": {"band gap": "0.07 eV"}}}, "run_times": {"this_calculation": ["G₀W₀@PBE quasiparticle energies with their ground state, 6 runs (3 atoms): from 3 s (9 k-points, 170 bands, 100 eV screening cutoff) to 1.9 min (9 k-points, 1,275 bands, 400 eV screening cutoff) on 4 vCPUs (AMD EPYC), summing to 4.3 min.", "r²SCAN+rVV10 single point with band energies (3 atoms, 196 k-points, bands at 28 k-points): 2 s on 4 vCPUs (AMD EPYC).", "r²SCAN single point, 2 runs (3 atoms): 1 s (196 k-points) and 3 s (700 k-points) on 4 vCPUs (Intel Xeon 6975P-C).", "r²SCAN single point with band energies, 4 runs (3 atoms, 196 k-points): from 1 s (bands at 5 k-points) to 3 s (bands at 127 k-points) on 4 vCPUs, summing to 8 s.", "r²SCAN+SOC single point with band energies (3 atoms, 196 k-points, with a search for the band edges over many further k-points): 32 s on 4 vCPUs (Intel Xeon 6975P-C).", "Together these used 20 vCPU-minutes."]}}